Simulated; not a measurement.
{"formula": "Tm2Al3Si2", "space_group": "C2/m", "property": "surface energy and work function", "of": {"face": "(0 1 0)", "termination": "Tm2Al3Si2, with Tm2Al3Si2 at 2.00 Å beneath it as cut"}, "method": {"name": "r²SCAN on a slab", "program": "our DFT code", "known_error": "In our r²SCAN tests, work functions were 0.2 eV too low on average and up to 0.7 (37 faces of 16 crystals), and five elements' mean surface energies within 21% of measurement; compounds' are untested."}, "notes": ["The surface stress is rough: in our test on one face of a metal, it went from 0.8 to 1.9 N/m with the mesh and the thickness.", "The cut breaks 12.5 Tm–Al (2.99 to 3.14 Å), 12.5 Tm–Si (2.92 to 2.96 Å), 9.3 Al–Al (2.74 to 3.02 Å) and 6.2 Al–Si (2.58 Å) bonds per nm², for the two new faces together.", "The slab is bare and stoichiometric. A learned potential (PET-OMat) chose its cut and starting positions, from which r²SCAN relaxed it. A reconstruction may have been missed, and no other thickness was tried.", "The remaining notes are on the crystal's structure and ground state.", "Tm is calculated as trivalent, with its 4f electrons held in the core, so their moment and levels are left out. Its PAW file is pslibrary's, regenerated with an added f projector that was set by agreement with VASP."], "values": {"surface_energy_J_per_m2": 1.38, "work_function_eV": 4.01, "tensile_surface_stress_averaged_over_directions_N_per_m": 2.3, "outer_atoms_move_out_from_slab_middle_A": {"Si": 0.16, "Al": {"least": -0.07, "greatest": 0.06}, "Tm": 0.01}}, "structure": {"cell": {"a": 10, "b": 3.994, "c": 6.53, "beta": 100.5}, "sites": [["Tm", "4i", 0.3807, 0, 0.6774], ["Al", "2a", 0, 0, 0], ["Al", "4i", 0.306, 0, 0.1321], ["Si", "4i", 0.0934, 0, 0.6396]], "relaxed_in": "r²SCAN", "starting_structure": "a measured one from the Crystallography Open Database", "slab": {"atoms": 42, "thickness_A": 12.0, "surface_cell": {"a": 6.53, "b": 10.0, "gamma": 79.5}}}, "ground_state": {"method": "r²SCAN", "program": "our DFT code", "energy_above_hull_meV_per_atom": 0, "magnetic_order_without_4f_moments": "none"}, "run_times": {"this_property": ["The learned potential PET-OMat, first guess at the structure, which DFT may not use (7 atoms): 10 s on 4 vCPUs (Intel Xeon).", "The learned potential PET-OMat, screening and relaxations of candidate slabs, 3 runs (at most 112 atoms): from 32 s (1 face) to 1.7 min (15 faces) on 16 vCPUs, summing to 2.8 min.", "Our DFT code, r²SCAN relaxation in a fixed cell, 4 runs (cell with vacuum): from 20 s (14 atoms, 100 k-points, 5 steps) to 52 s (42 atoms, 24 k-points, 6 steps) on 16 vCPUs (AMD EPYC), summing to 2.5 min.", "Our DFT code, r²SCAN single point, 8 runs: from 17 s (7 atoms, 2,156 k-points) to 58 s (35 atoms, 66 k-points, cell with vacuum) on 16 vCPUs (AMD EPYC), summing to 4.4 min.", "Together these used 2.6 vCPU-hours.", "These runs were for 4 cuts of its faces together."]}}